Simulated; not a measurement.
{"formula": "Tl3Pu2VS6", "space_group": "C2/m", "property": "band gap", "method": {"name": "HSE06, without phonons or spin–orbit coupling", "program": "dft", "known_error": "We have no test on such magnets, and in our tests on four magnetic dioxides of actinides HSE06 missed the measured gap by 0.3 eV on average."}, "notes": ["The least direct gap is taken within one spin.", "Spin–orbit coupling, which is left out, may narrow this gap.", "In our tests on 202 insulators with thallium, it took 0.15 eV off the gap in the median, and up to 1.0.", "HSE06's band edges were sought on its k-mesh, at points where the ground state's bands lie at or near their edges, and where its own levels pointed to a narrower gap. So a place that symmetry doesn't fix is usually taken from those bands, and is only rough.", "HSE06 can open a false gap in a magnetic chalcogenide, pnictide or intermetallic compound of V, Cr, Fe, Co or Ni that is really a metal, or make a real gap far too wide: in one of our tests three times the measured one.", "HSE06 with spin–orbit coupling isn't set up here for magnets.", "Coordinates of k are in the reciprocal axes of the conventional cell.", "The remaining notes are on the crystal's structure and ground state.", "A partly filled 5f shell has several states in r²SCAN, and a calculation can end in one that is up to 0.1 eV per atom above the lowest, with another gap and another ranking of the magnetic orders.", "r²SCAN puts the filled 5f levels of plutonium too high and the empty ones too low, which can close a gap, and then makes its magnetic order unreliable.", "r²SCAN can give a metal moments that are too large, or that the real one lacks, and can choose the wrong order."], "caution": "The crystal's structure or ground state is in some doubt; see the notes after the results.", "structure": {"cell": {"a": 6.843, "b": 11.877, "c": 7.784, "beta": 107.45}, "sites": [["Tl", "2a", 0, 0, 0], ["Tl", "4g", 0, 0.3283, 0], ["Pu", "4h", 0, 0.1656, 0.5], ["V", "2d", 0, 0.5, 0.5], ["S", "4i", 0.2555, 0, 0.7023], ["S", "8j", 0.2167, 0.3479, 0.6883]], "relaxed_in": "r²SCAN", "starting_structure": "a calculated one from the Alexandria database"}, "values": {"band_gap_eV": 1.24, "gap_type": "indirect", "valence_top_at": "Γ", "conduction_bottom_at": "near k = (0.4, 0, 0.1)", "least_direct_gap_eV": 1.33, "least_direct_gap_at": "zone-boundary point k = (0, 0, 0.5)", "band_gap_with_spin_orbit_eV": null}, "ground_state": {"method": "r²SCAN", "program": "dft", "energy_above_hull_meV_per_atom": 43, "band_gap_eV": 0.0, "band_gap_with_spin_orbit_eV": 0.0, "magnetic_order": "ferromagnetic", "kind_of_order_is_decided_in_this_method": false}, "notes_on_the_results": {"notes": ["Both edges belong to the majority spin.", "The structure was relaxed as a metal's, since r²SCAN leaves it no gap.", "The remaining notes are on the crystal's structure and ground state.", "The ground state's moments on plutonium are the spins alone, without the orbital moments that spin–orbit coupling brings. The real moments on plutonium, and their order, may be quite different, or they may vanish.", "The magnetic order is undecided, since the lowest states are too close to rank with confidence.", "The ground state's bands, in r²SCAN, touch or overlap only slightly, and that functional can close a real gap.", "Spin–orbit coupling takes the ground state's density of states at the Fermi level from 0.12 to 0.44 per eV per atom."]}, "run_times": {"this_property": ["HSE06 single point with band energies, 2 runs (12 atoms, 48 k-points, bands at 10 k-points, spin-polarised): 12 to 14 min each on 16 vCPUs (Intel Xeon).", "PBEsol+U single point, 2 runs (12 atoms, 12 k-points, spin-polarised): 5 to 12 s each on 4 vCPUs (AMD EPYC).", "PBEsol+U search for the lowest filling of the orbitals (12 atoms, 12 k-points, spin-polarised, light settings): 59 s on 4 vCPUs (AMD EPYC).", "Together these used 7.1 vCPU-hours."]}}